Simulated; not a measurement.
{"formula": "Ba3InRuIrO9", "space_group": "P6_3mc", "property": "infrared spectrum", "method": {"name": "r²SCAN, from the harmonic vibrations at Γ and the Born charges, with those charges from Berry phases, and with the electronic permittivity in HSE06", "program": "dft", "known_error": "In our tests of r²SCAN on 200 measured infrared and Raman lines of 41 crystals, half of the frequencies were within 1.6% and nine in ten within 7%, soft ones worst, but no intensity was compared with a measurement; none of those tests was on a magnet."}, "notes": ["In our tests HSE06's electronic permittivity was 5% below the measured one in MnO, and 7 to 25% below PBEsol+U's in four oxides.", "By symmetry, the optical modes are 15E2, seen in Raman spectra alone; 11A1 + 14E1, seen in both Raman and infrared spectra; and 3A2 + 12B1 + 3B2, seen in neither.", "Only a few kinds of bond are examined in naming a mode's motion, so it may also stretch others.", "The magnetic order has less symmetry than the atoms, and the modes are averaged over its domains, so any splitting that it causes is left out.", "The lines are at their harmonic, transverse frequencies. Stability away from Γ wasn't calculated. Intensities are areas, averaged over directions and for a mole of the formula as it's written. A relative one has the largest as 100, and is null where symmetry forbids the line. Brackets give the direction of the field that is absorbed. Only the main shares of the kinetic energy are given.", "The values leave out spin–orbit coupling.", "The remaining notes are on the crystal's structure and ground state.", "The magnetic orders were compared without spin–orbit coupling, which is strong on Ru, and can change which is lowest.", "r²SCAN can choose the wrong magnetic order, or give one to a crystal that really has none."], "caution": "The crystal's structure or ground state is in some doubt; see the notes after the results.", "values": {"infrared_active_lines": 25, "strongest_line_cm-1": 567, "its_intensity_km_per_mol": 3319, "total_intensity_km_per_mol": 14920, "highest_polar_longitudinal_frequency_cm-1": 776, "lines": [{"frequency_cm-1": 48, "symmetry": "E2", "relative_intensity": null, "raman_active": true, "kinetic_energy": "Ba 41%, O 27%, In 15%"}, {"frequency_cm-1": 49, "symmetry": "A2", "relative_intensity": null, "raman_active": false, "kinetic_energy": "O 100%"}, {"frequency_cm-1": 57, "symmetry": "E1 (⊥ c)", "relative_intensity": 0, "raman_active": true, "kinetic_energy": "O 70%"}, {"frequency_cm-1": 65, "symmetry": "E2", "relative_intensity": null, "raman_active": true, "kinetic_energy": "Ba 68%"}, {"frequency_cm-1": 84, "symmetry": "B1", "relative_intensity": null, "raman_active": false, "kinetic_energy": "Ba 98%"}, {"frequency_cm-1": 85, "symmetry": "A1 (∥ c)", "relative_intensity": 4, "raman_active": true, "kinetic_energy": "Ba 90%"}, {"frequency_cm-1": 88, "symmetry": "B1", "relative_intensity": null, "raman_active": false, "kinetic_energy": "Ba 96%"}, {"frequency_cm-1": 93, "symmetry": "A1 (∥ c)", "relative_intensity": 0, "raman_active": true, "kinetic_energy": "Ba 93%"}, {"frequency_cm-1": 96, "symmetry": "E1 (⊥ c)", "relative_intensity": 2, "raman_active": true, "kinetic_energy": "Ba 92%"}, {"frequency_cm-1": 98, "symmetry": "A1 (∥ c)", "relative_intensity": 6, "raman_active": true, "kinetic_energy": "Ba 67%, Ir 15%"}, {"frequency_cm-1": 98, "symmetry": "E2", "relative_intensity": null, "raman_active": true, "kinetic_energy": "O 62%, Ba 35%"}, {"frequency_cm-1": 102, "symmetry": "B1", "relative_intensity": null, "raman_active": false, "kinetic_energy": "Ba 100%"}, {"frequency_cm-1": 104, "symmetry": "B2", "relative_intensity": null, "raman_active": false, "kinetic_energy": "O 100%"}, {"frequency_cm-1": 107, "symmetry": "E1 (⊥ c)", "relative_intensity": 2, "raman_active": true, "kinetic_energy": "Ba 88%"}, {"frequency_cm-1": 110, "symmetry": "E2", "relative_intensity": null, "raman_active": true, "kinetic_energy": "Ba 61%, O 23%"}, {"frequency_cm-1": 113, "symmetry": "E2", "relative_intensity": null, "raman_active": true, "kinetic_energy": "Ba 67%, O 23%"}, {"frequency_cm-1": 115, "symmetry": "E1 (⊥ c)", "relative_intensity": 15, "raman_active": true, "kinetic_energy": "Ba 61%, Ir 16%"}, {"frequency_cm-1": 133, "symmetry": "B1", "relative_intensity": null, "raman_active": false, "kinetic_energy": "Ir 62%, O 17%"}, {"frequency_cm-1": 134, "symmetry": "E2", "relative_intensity": null, "raman_active": true, "kinetic_energy": "O 37%, Ba 25%, Ir 21%"}, {"frequency_cm-1": 149, "symmetry": "E1 (⊥ c)", "relative_intensity": 22, "raman_active": true, "kinetic_energy": "O 91%"}, {"frequency_cm-1": 155, "symmetry": "B1", "relative_intensity": null, "raman_active": false, "kinetic_energy": "In 56%, Ru 28%, O 16%"}, {"frequency_cm-1": 157, "symmetry": "B2", "relative_intensity": null, "raman_active": false, "kinetic_energy": "O 100%"}, {"frequency_cm-1": 185, "symmetry": "A2", "relative_intensity": null, "raman_active": false, "kinetic_energy": "O 100%"}, {"frequency_cm-1": 189, "symmetry": "E2", "relative_intensity": null, "raman_active": true, "kinetic_energy": "In 55%, O 40%"}, {"frequency_cm-1": 203, "symmetry": "E1 (⊥ c)", "relative_intensity": 23, "raman_active": true, "kinetic_energy": "In 72%"}, {"frequency_cm-1": 209, "symmetry": "A1 (∥ c)", "relative_intensity": 12, "raman_active": true, "kinetic_energy": "In 73%"}, {"frequency_cm-1": 218, "symmetry": "E2", "relative_intensity": null, "raman_active": true, "kinetic_energy": "O 78%"}, {"frequency_cm-1": 229, "symmetry": "E1 (⊥ c)", "relative_intensity": 1, "raman_active": true, "kinetic_energy": "O 59%, Ru 27%"}, {"frequency_cm-1": 234, "symmetry": "A1 (∥ c)", "relative_intensity": 5, "raman_active": true, "kinetic_energy": "Ru 43%, Ir 28%, O 25%"}, {"frequency_cm-1": 245, "symmetry": "E1 (⊥ c)", "relative_intensity": 5, "raman_active": true, "kinetic_energy": "O 85%"}, {"frequency_cm-1": 263, "symmetry": "B1", "relative_intensity": null, "raman_active": false, "kinetic_energy": "Ru 36%, In 33%, Ir 20%"}, {"frequency_cm-1": 264, "symmetry": "E2", "relative_intensity": null, "raman_active": true, "kinetic_energy": "O 50%, Ru 23%, Ir 16%"}, {"frequency_cm-1": 276, "symmetry": "A2", "relative_intensity": null, "raman_active": false, "kinetic_energy": "O 100%"}, {"frequency_cm-1": 277, "symmetry": "B2", "relative_intensity": null, "raman_active": false, "kinetic_energy": "O 100%"}, {"frequency_cm-1": 301, "symmetry": "A1 (∥ c)", "relative_intensity": 28, "raman_active": true, "kinetic_energy": "O 81%"}, {"frequency_cm-1": 305, "symmetry": "E2", "relative_intensity": null, "raman_active": true, "kinetic_energy": "O 85%"}, {"frequency_cm-1": 307, "symmetry": "E1 (⊥ c)", "relative_intensity": 7, "raman_active": true, "kinetic_energy": "O 79%, Ru 20%"}, {"frequency_cm-1": 327, "symmetry": "B1", "relative_intensity": null, "raman_active": false, "kinetic_energy": "O 95%"}, {"frequency_cm-1": 330, "symmetry": "E2", "relative_intensity": null, "raman_active": true, "kinetic_energy": "O 91%"}, {"frequency_cm-1": 334, "symmetry": "E1 (⊥ c)", "relative_intensity": 4, "raman_active": true, "kinetic_energy": "O 89%"}, {"frequency_cm-1": 348, "symmetry": "B1", "relative_intensity": null, "raman_active": false, "kinetic_energy": "O 88%"}, {"frequency_cm-1": 353, "symmetry": "A1 (∥ c)", "relative_intensity": 1, "raman_active": true, "kinetic_energy": "O 85%"}, {"frequency_cm-1": 416, "symmetry": "E1 (⊥ c)", "relative_intensity": 2, "raman_active": true, "kinetic_energy": "O 95%"}, {"frequency_cm-1": 419, "symmetry": "E2", "relative_intensity": null, "raman_active": true, "kinetic_energy": "O 95%"}, {"frequency_cm-1": 461, "symmetry": "A1 (∥ c)", "relative_intensity": 22, "raman_active": true, "kinetic_energy": "O 87%", "motion": "stretches Ir–O and Ru–O"}, {"frequency_cm-1": 474, "symmetry": "B1", "relative_intensity": null, "raman_active": false, "kinetic_energy": "O 88%", "motion": "stretches Ir–O"}, {"frequency_cm-1": 524, "symmetry": "E2", "relative_intensity": null, "raman_active": true, "kinetic_energy": "O 85%", "motion": "stretches Ru–O and Ir–O"}, {"frequency_cm-1": 525, "symmetry": "E1 (⊥ c)", "relative_intensity": 1, "raman_active": true, "kinetic_energy": "O 97%", "motion": "stretches Ru–O and Ir–O"}, {"frequency_cm-1": 567, "symmetry": "E1 (⊥ c)", "relative_intensity": 100, "raman_active": true, "kinetic_energy": "O 85%", "motion": "stretches Ir–O and Ru–O"}, {"frequency_cm-1": 584, "symmetry": "E2", "relative_intensity": null, "raman_active": true, "kinetic_energy": "O 97%", "motion": "stretches Ir–O and Ru–O"}, {"frequency_cm-1": 600, "symmetry": "E2", "relative_intensity": null, "raman_active": true, "kinetic_energy": "O 96%", "motion": "stretches Ir–O"}, {"frequency_cm-1": 606, "symmetry": "A1 (∥ c)", "relative_intensity": 64, "raman_active": true, "kinetic_energy": "O 93%", "motion": "stretches Ru–O and Ir–O"}, {"frequency_cm-1": 616, "symmetry": "B1", "relative_intensity": null, "raman_active": false, "kinetic_energy": "O 91%", "motion": "stretches Ru–O and Ir–O"}, {"frequency_cm-1": 617, "symmetry": "E1 (⊥ c)", "relative_intensity": 72, "raman_active": true, "kinetic_energy": "O 98%", "motion": "stretches Ir–O and Ru–O"}, {"frequency_cm-1": 639, "symmetry": "A1 (∥ c)", "relative_intensity": 48, "raman_active": true, "kinetic_energy": "O 98%", "motion": "stretches Ru–O and Ir–O"}, {"frequency_cm-1": 696, "symmetry": "B1", "relative_intensity": null, "raman_active": false, "kinetic_energy": "O 97%"}, {"frequency_cm-1": 771, "symmetry": "B1", "relative_intensity": null, "raman_active": false, "kinetic_energy": "O 96%", "motion": "stretches Ir–O and Ru–O"}, {"frequency_cm-1": 775, "symmetry": "A1 (∥ c)", "relative_intensity": 0, "raman_active": true, "kinetic_energy": "O 97%", "motion": "stretches Ir–O and Ru–O"}]}, "structure": {"cell": {"a": 5.83, "c": 14.35}, "sites": [["Ba", "2a", 0, 0, 0], ["Ba", "2b", "1/3", "2/3", 0.1581], ["Ba", "2b", "1/3", "2/3", 0.8347], ["In", "2a", 0, 0, 0.2486], ["Ru", "2b", "1/3", "2/3", 0.4106], ["Ir", "2b", "1/3", "2/3", 0.5851], ["O", "6c", 0.1737, 0.8263, 0.3353], ["O", "6c", 0.1735, 0.8265, 0.6658], ["O", "6c", 0.4892, 0.5108, 0.4965]], "relaxed_in": "r²SCAN", "starting_structure": "a calculated one from the Materials Project"}, "ground_state": {"method": "r²SCAN", "program": "dft", "energy_above_hull_meV_per_atom": 10, "magnetic_order": "antiferromagnetic"}, "notes_on_the_results": {"notes": ["The Born charges, as means over directions and each element's atoms, are 2.84 for Ba, 5.21 for In, 4.77 for Ru, 3.24 for Ir and −2.42 for O. A line's dipole needn't follow from the mean Born charges, since their principal values run from 1.58 to 3.63 for Ba, from 2.67 to 4.39 for Ir and from −4.91 to −0.97 for O.", "The remaining notes are on the crystal's structure and ground state.", "The ground state's band edges weren't searched for again with spin–orbit coupling, so its gap with that may be too wide.", "Without a U, the gap in r²SCAN of a compound with moments on an open d shell can be several times too narrow."]}, "run_times": {"this_property": ["r²SCAN finite-difference Γ-point phonons with their ground state (60 atoms, 48 k-points, spin-polarised): 80 min on 16 vCPUs (AMD EPYC).", "r²SCAN single point with Berry-phase polarisation, 55 runs (60 atoms, 84 k-points, spin-polarised): 72 s to 9.4 min each on 16 vCPUs, summing to 3.6 h.", "HSE06 single point (60 atoms, 12 k-points, spin-polarised): 2.5 min on 16 vCPUs (AMD EPYC).", "HSE06 DFPT permittivity and Born charges with their ground state (60 atoms, 12 k-points, further k-points of its own for the field's response, spin-polarised): 39 min on 32 vCPUs (Intel Xeon).", "Together these used 101 vCPU-hours."]}}